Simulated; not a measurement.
{"formula": "Sr3Ta6Si4O26", "space_group": "P-62m", "property": "point defect", "of": {"defect": "Sr on Ta's site"}, "method": {"name": "r²SCAN supercell at one k-point, searched from several starting structures in PBEsol, corrected for its size, and set against HSE06's band edges", "program": "VASP 6.6.1, with our DFT code for the band edges and the permittivity, and pydefect 0.10.1 for the correction"}, "notes": ["Charges from +3 to −3 were calculated, in a supercell of 117 atoms whose images lie 11.7 Å apart. There, at one mean-value k-point, away from Γ, VASP relaxed 25 defect structures with PBEsol, and then, with r²SCAN, the best at each charge that the defect held. A relaxation stops, often at its first step in the second functional, once it is predicted to gain under 4 meV more in the first or 8 meV in the second, and that gain is counted. One that runs out of steps may have up to 50 meV left. The size correction (after Kumagai and Oba) uses a static permittivity of 30 to 71 by axis.", "The band edges are HSE06's, by our DFT code, 4.7 eV apart. Aligned by the mean electrostatic potential, HSE06's valence-band top lies 0.74 eV below r²SCAN's, and its conduction-band bottom 0.26 eV above r²SCAN's, whose gap is 3.70 eV with the supercell's settings. These values leave out spin–orbit coupling, which narrows the ground state's gap by 0.04 eV. Unless it is said below, a deep level stays put while those edges move, so its depth changes by that edge's shift.", "Only the nearest neighbours are listed, so longer bonds may be left out.", "The remaining notes are on the crystal's structure and ground state.", "In a wide-gap oxide of Ti, V, Nb, Ta, Mo or W, the gap in r²SCAN is typically 0 to 15% below the measured edge of absorption, by our tests."], "caution": "Some of these results are doubtful; see the notes after them.", "values": {"stable_charges": null, "transition_levels": null, "formation_energy_with_fermi_level_at_valence_band_top_eV": null, "formation_energy_with_fermi_level_in_mid_gap_eV": null}, "structure": {"cell": {"a": 8.932, "c": 7.633}, "sites": [["Sr", "3f", 0.3993, 0, 0], ["Ta", "6i", 0.7616, 0, 0.255], ["Si", "4h", "1/3", "2/3", 0.2891], ["O", "2d", "1/3", "2/3", 0.5], ["O", "3f", 0.7848, 0, 0], ["O", "3g", 0.713, 0, 0.5], ["O", "6i", 0.187, 0, 0.2713], ["O", "12l", 0.1774, 0.6868, 0.2061]], "relaxed_in": "r²SCAN", "starting_structure": "a measured one from the Crystallography Open Database"}, "ground_state": {"method": "r²SCAN", "program": "our DFT code", "energy_above_hull_meV_per_atom": 5, "magnetic_order": "none"}, "notes_on_the_results": {"notes": ["The defect's levels aren't settled, since at a charge of +3 and +1 a run didn't finish or didn't settle.", "The study goes on without counting those runs of the defect, so none of the numbers below is settled. That leaves no calculated state at a charge of +3, though one there may be stable. It may lie far lower, so any formation energy below may be far too high, and any charge beyond those that were calculated is a guess. As the Fermi level rises through the gap, the defect's charge goes from +2 to 0, then −2, then −3. (+2/0) lies 1.15 eV above the valence-band top and 3.55 eV below the conduction-band bottom. It takes more than one electron at once (negative U), and there the charge +1 lies 0.36 eV higher. (0/−2) lies 1.62 eV above the valence-band top and 3.09 eV below the conduction-band bottom. It takes more than one electron at once (negative U), and there the charge −1 lies 0.51 eV higher. (−2/−3) lies 1.64 eV above the valence-band top and 3.07 eV below the conduction-band bottom: its hole traps itself on a single O (one with 1 Sr and 1 Ta neighbours). That comes from the closed shell's own orbital, counted from the band edge, which avoids the self-interaction that spreads such a carrier. This level moves with that edge, so HSE06's shift is no part of its depth.", "At a charge of −3, it has 6 O at 2.27 to 2.51 Å, where Ta had 6 O at 1.92 to 2.04 Å, and lies 0.3 Å off the site, and 3 O atoms have moved 0.8 to 0.9 Å off their sites. At a charge of 0, with one unpaired electron and 94% of the atoms' spin on two O, it has 6 O at 2.35 to 2.74 Å, where Ta had 6 O at 1.92 to 2.04 Å, and lies 0.5 Å off the site, and one O atom has moved 2.2 Å off its site, and two O have formed a bond of 1.34 Å. At a charge of +2, with one unpaired electron and 70% of the atoms' spin on one O, it has 6 O at 2.35 to 2.82 Å, where Ta had 6 O at 1.92 to 2.04 Å (of which 1 O is now 2.91 Å away), and lies 0.5 Å off the site, and one O atom has moved 2.4 Å off its site, and two O have formed a bond of 1.24 Å. At a charge of −2 the defect has the trapped hole. 65% of its orbital is on one O, with 22% on another O nearby. The first O's bond to Ta, of 1.79 Å, lengthens by 0.17 Å, and its bond to Sr, of 2.27 Å, lengthens by 0.09 Å. The angle between those two bonds closes from 121° to 112°.", "Formation energy, not settled: 3.71 eV with the Fermi level in mid-gap (3.59 eV at the valence-band top and −3.36 eV at the conduction-band bottom), under the conditions of growth that favour the defect most, with chemical potentials, counted from the elements at 0 K, of −6.19 eV for Sr and −8.44 eV for Ta, in equilibrium with O₂ gas at 1000 K and 1 bar, solid SiO₂ from the Materials Project, solid SrTa₂O₆ from the Materials Project and solid SrSiO₃ from the Materials Project. Under the conditions that favour it least, it costs 5.30 eV more. Where the energy is below zero, the defect would form until it had moved the Fermi level. These energies put the crystal 5 meV per atom above its competing phases of other formulas, which is within the functional's error, so it is taken as level with them, which narrows the chemical potentials' range or fixes them.", "At a charge of −2 the defect can capture an electron from the conduction-band bottom, which frees 3.07 eV. Its luminescence isn't settled, since its levels aren't, so these numbers are only for information. The atoms then move, by 4.2 amu^½ Å in mass-weighted distance, and give 1.73 eV to phonons, so the emission peaks at 1.34 eV. Of that relaxation, 0.38 eV is the correction for the cell's size, mostly for the ions' polarisation beyond it. The motion and its forces are only those within the cell. By the forces that set off that motion, the phonons' mean energy is 67 meV, and so the Huang–Rhys factor is 26. That makes the band 0.80 eV wide at half its height in the cold, and 0.86 eV at 300 K. The two states' parabolas cross 0.26 eV up, which is the classical barrier to capture without light. Any error in HSE06's gap passes into these energies.", "At a charge of +3 and +1 at least one starting structure didn't settle, or rearranged the whole cell, and is left out."], "on_the_method": {"known_error": "This sort of defect wasn't checked systematically, but donors' levels deeper than 0.1 eV were 0.4 eV from measured ones on average, and anion vacancies' 0.6 eV; formation energies were 0.5 eV off for Schottky and Frenkel pairs, nearly all in halides, and a like calculation of neutral oxygen vacancies was 0.8 eV off."}}, "run_times": {"this_property": ["Our DFT code, HSE06 single point (39 atoms, 3×3×3 k-mesh): 2.5 min on 16 vCPUs (AMD EPYC).", "Our DFT code, r²SCAN single point with band energies (39 atoms, 4×4×4 k-mesh, bands at 4 k-points): 16 s on 16 vCPUs (AMD EPYC).", "Our DFT code, r²SCAN DFPT Γ-point phonons, permittivity and Born charges with their ground state (39 atoms, 3×3×3 k-mesh, further k-points of its own for the field's response): 2.7 min on 16 vCPUs (AMD EPYC).", "pydefect, finite-size charge corrections, 34 runs: 2 to 7 s each on 4 vCPUs (AMD EPYC), summing to 1.8 min.", "Its runs, timed or not, include those on the perfect crystal, and any on an element, but not those behind its hull of competing phases."]}}